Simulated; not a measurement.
{"formula": "Ba2InSe4", "space_group": "P-1", "property": "refractive index and optical absorption", "method": {"name": "r²SCAN+rVV10 by independent particles, moved to HSE06's gap, without excitons, local fields, phonons or spin–orbit coupling", "program": "dft", "known_error": "In our tests on 54 crystals with direct gaps over 1.2 eV, it missed the refractive index measured below the gap by 3% on average, while Abbe numbers were about a quarter too high, and absorption near the edge was often only half the measured."}, "notes": ["The onsets share the error of HSE06's gap. In our tests on 150 semiconductors to which it gave 1 to 4 eV, HSE06 missed the measured gap by 0.3 eV on average, and was up to about 1 eV too narrow in ionic ones.", "Coordinates of k are in the reciprocal axes of the conventional cell.", "The remaining notes are on the crystal's structure and ground state.", "The gap in r²SCAN+rVV10 is typically 20 to 30% too narrow, by our tests."], "caution": "Some of these results are doubtful; see the notes after them.", "values": {"refractive_index_at_long_wavelengths": 2.36, "electronic_permittivity": 5.58, "refractive_index_at_589_nm": 2.53, "refractive_index_at_589_nm_by_polarisation": {"nearly perpendicular to the ac plane": 2.49, "at 8° from c": 2.53, "nearly perpendicular to the bc plane": 2.58}, "birefringence_at_long_wavelengths": 0.058, "birefringence_at_589_nm": 0.091, "abbe_number": null, "onset_of_direct_absorption_at_1_per_μm_eV": 2.34, "onset_above_band_gap_eV": 0.34, "onset_of_direct_absorption_at_10_per_μm_eV": 3.41, "direct_absorption_at_589_nm_per_μm": 0.91, "efficiency_of_an_ideal_solar_cell_0.5_μm_thick_by_direct_absorption_percent": 15.1}, "structure": {"cell": {"a": 6.481, "b": 10.433, "c": 13.506, "alpha": 104.48, "beta": 90.32, "gamma": 91.04}, "sites": [["Ba", "2i", 0.2386, 0.0791, 0.379], ["Ba", "2i", 0.2549, 0.433, 0.1101], ["Ba", "2i", 0.2554, 0.6219, 0.4769], ["Ba", "2i", 0.2583, 0.8925, 0.85], ["In", "2i", 0.1586, 0.8032, 0.1082], ["In", "2i", 0.3278, 0.206, 0.6971], ["Se", "2i", 0.0641, 0.3522, 0.312], ["Se", "2i", 0.2396, 0.3372, 0.5699], ["Se", "2i", 0.2447, 0.2198, 0.8852], ["Se", "2i", 0.2434, 0.0433, 0.1133], ["Se", "2i", 0.2467, 0.6266, 0.9466], ["Se", "2i", 0.2627, 0.9556, 0.6051], ["Se", "2i", 0.2672, 0.7455, 0.2781], ["Se", "2i", 0.4329, 0.3512, 0.3115]], "relaxed_in": "r²SCAN+rVV10", "starting_structure": "a guess, made by putting other elements into another crystal's structure, and relaxing or resizing it with learned potentials"}, "ground_state": {"method": "r²SCAN+rVV10", "program": "dft", "energy_above_hull_meV_per_atom": 2, "magnetic_order": "none"}, "notes_on_the_results": {"notes": ["Every transition is moved up by 0.62 eV, which makes the least direct gap 2.00 eV, as in HSE06. That is also its band gap, to within 0.02 eV.", "The transition across r²SCAN+rVV10's least direct gap, at the zone-boundary point k = (0.5, 0, 0), is weak: its Kane energy 2|p|²/m is 0.10 eV, as a mean over polarisations. Several states lie at each end, and the Kane energy is summed over those at one end. The first transition at that point whose mean Kane energy is 1 eV or more lies 2.02 eV higher.", "Direct absorption that is under 1 per μm, but can still matter in a thick piece, begins at the least direct gap of 2.00 eV.", "Some polarisation reaches 1 per μm at 2.02 eV, and at 2.80 eV all of them do, a spread of 0.78 eV. The first polarisation lies nearly perpendicular to the ac plane and the last at 21° from b, 34° apart. In between, the strongest absorption falls back to 1.4 per μm, at 2.28 eV.", "Up to 9 eV, the mean ε₂, smoothed by 0.1 eV, has a peak of 9.4 at 6.0 eV.", "Light of 589 nm lies above the direct gap, so the index there is the real part of a complex one, which we haven't tested and which can change fast with the wavelength. The mean index rises by 0.0978 from 656 to 486 nm, for an Abbe number of 15.7, which doesn't count, since the crystal absorbs at or near those wavelengths.", "Sunlight (AM1.5G) offers 14.7 mA/cm² above the band gap of 1.99 eV, of which a film 500 nm thick on a mirror, with no reflection at its front, absorbs 9.7. With only the radiative loss of a perfect absorber with that gap, a film's efficiency would be 15.1%."]}, "run_times": {"this_property": ["HSE06 single point with band energies (28 atoms, 8 k-points, bands at 4 k-points): 52 s on 32 vCPUs (AMD EPYC).", "r²SCAN+rVV10 single point with independent-particle optics (28 atoms, 24 k-points, 12-point k-mesh for the optics, 387 bands, k·p interpolation between the k-points): 94 s on 16 vCPUs (AMD EPYC).", "r²SCAN+rVV10 single point with independent-particle optics (28 atoms, 24 k-points, 1 k-point for the optics, 85 empty bands): 59 s on 16 vCPUs (AMD EPYC).", "Together these used 69 vCPU-minutes."]}}